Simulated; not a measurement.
{"formula": "Sr3USc2P6", "space_group": "C2/m", "property": "band gap", "method": {"name": "HSE06, without phonons or spin–orbit coupling, but for the values that name the coupling", "program": "dft", "known_error": "In our three tests on gaps that end in an empty f level, HSE06 without spin–orbit coupling lay 0 to 1.1 eV above the measured optical gap."}, "notes": ["HSE06's band edges were sought on its k-mesh, at points where the ground state's bands lie at or near their edges, and where its own levels pointed to a narrower gap. So a place that symmetry doesn't fix is usually taken from those bands, and is only rough.", "The change that spin–orbit coupling makes to the gap is from HSE06 made self-consistent with it.", "Coordinates of k are in the reciprocal axes of the conventional cell."], "structure": {"cell": {"a": 6.945, "b": 12.027, "c": 7.251, "beta": 108.57}, "sites": [["Sr", "2a", 0, 0, 0], ["Sr", "4g", 0, 0.331, 0], ["U", "2d", 0, 0.5, 0.5], ["Sc", "4h", 0, 0.1662, 0.5], ["P", "4i", 0.2427, 0, 0.7077], ["P", "8j", 0.2327, 0.3364, 0.7078]], "relaxed_in": "r²SCAN", "starting_structure": "a calculated one from the Alexandria database"}, "values": {"band_gap_eV": 1.36, "gap_type": "indirect", "valence_top_at": "near k = (0.45, 0, −0.36)", "conduction_bottom_at": "zone-boundary point k = (0, 1, 0)", "least_direct_gap_eV": 1.44, "least_direct_gap_at": "zone-boundary point k = (0.5, 0.5, −0.5)", "band_gap_with_spin_orbit_eV": 1.13, "least_direct_gap_with_spin_orbit_eV": 1.45}, "ground_state": {"method": "r²SCAN", "program": "dft", "energy_above_hull_meV_per_atom": 55, "band_gap_eV": 0.86, "band_gap_with_spin_orbit_eV": 0.68, "magnetic_order": "none"}, "run_times": {"this_property": ["HSE06 single point with band energies, 2 runs (12 atoms): 35 s (18 k-points, bands at 4 k-points) and 2.9 min (63 k-points, bands at 11 k-points) on 16 vCPUs (AMD EPYC).", "HSE06+SOC single point with band energies (12 atoms, 18 k-points, bands at 4 k-points): 12 min on 16 vCPUs (Intel Xeon).", "Together these used 4.2 vCPU-hours."]}}